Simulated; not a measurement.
{"property": "binding of a point defect to a dislocation", "host": "ZnSe", "host_structure": "zinc-blende", "dislocation": "perfect screw dislocation", "burgers_vector": "1/2⟨110⟩, 4.01 Å long", "line": "⟨110⟩", "form": "another bonding, which relaxed from the start 'glide set, reconstructed with a double period'", "defect": "Sn in place of Zn", "series": ["Substitutes for Zn, and its vacancy, at the perfect screw dislocation (glide set) in ZnSe, by defect", "Sn in place of Zn at the dislocations of ZnSe, by dislocation"], "definition": "The defect's energy in the perfect crystal less that at its best place found at the core, each over the same cell without it, so that a positive value means attraction. The defect is defined by the atoms added and removed, and may take any shape. The main value has the Fermi level at the middle of each method's own gap, and on each side the charge that HSE06 makes stable there, among those found. The cores' own bands keep their filling.", "cell": "A periodic cell of 576 atoms, 16.0 Å long along the line, has two straight dislocations of opposite sign. Each lies 20 Å from the nearest other, and the cell was strained to cancel its mean stress, except along the line. They were begun undissociated, and the cell is too small for widely split partials. One dislocation takes the defect.", "method": "Plane-wave PAW DFT in our DFT code, at 0 K, with no vibrations or spin–orbit coupling. Every run has a cutoff of 330 eV (the middle of its fade, and below the program's default for many elements), with our DFT code's larger frozen core for Se, and Gaussian smearing of 0.01 eV. r²SCAN relaxed the structures, at its own lattice. The values in HSE06 and a dielectric-dependent r²SCAN hybrid (15.6% exact exchange, which is 1/ε∞ in r²SCAN) are single points on those. Each supercell's energy follows our DFT code's search for lower electronic states, magnetic ones included. The reference is a perfect supercell of 576 atoms with the same length along the line. Forces are under 0.02 eV/Å, at the k-point (¼, ¼, ¼). Charged cells have Kumagai and Oba's correction, with r²SCAN's static permittivity (a mean of 9.5), and the two cells are aligned by the potential at the atoms farthest from the cores. A charge counts only where our own test finds its carriers bound to the defect, and not spread through the cell or along a core. A carrier that only a hybrid's own relaxation would trap is missed.", "search": "At the core the learned potential PET-MAD made 56 relaxations, from unlike sites and from random leaps. At each charge of the main search another learned potential relaxed 36 starts. DFT relaxed 28 structures: the lowest of those and some sites picked for their strain or bonding, and at other charges its own lowest and some with a bond opened. The perfect crystal was searched likewise, with 8 in DFT.", "known_errors": "This kind of calculation missed its small check against measurements. In Si, r²SCAN binds neutral O 44% and neutral B 90% more strongly than measured, and neutral Au 53% more weakly, though measurements average over sites. A weaker check of sites, mostly against images of nitride alloys, passed with 9 of 10: in eight cases in GaN, AlN and diamond (four from one experiment) r²SCAN puts the solute on the observed side of the core, as its size alone would, and in GaN it picks the dislocation that gathers more Al, but not the one that gathers more Mg. Binding energies in other hosts, and the charge levels, are unchecked. In 15 repeats, a cell with 1.8 times the atoms changed r²SCAN's binding by 0.025 eV (3%) on average, and by up to 0.08 eV (20%) for a charged dopant in GaAs. In 5, a longer line changed it by 0.016 eV (1%) on average. In 29 random cases, two searches from different seeds, one twice as wide and neither with exchanges of atoms, gave main values within 0.05 eV in 25. For a vacancy and an interstitial in SiC they differed by 0.6 and 0.7 eV (19 and 66%). In 6 cases the energy at some charge differed by over 0.1 eV, so the other charges and the levels are less sure. On 67 bindings in 14 semiconductors, r²SCAN in VASP differed by 0.024 eV (2%) on average, and at most by 0.18 eV (43%), for Cu in InP. That leaves out five in which VASP ended in another spin state, and those in which it gave no value. In 58 tests of r²SCAN, PBEsol and RPBE on small cells, these settings gave forces within 0.5% of those at 600 eV with the default cores.", "charge": {"at_the_core": 0, "in_the_perfect_crystal": 1}, "binding_energy_eV": {"r²SCAN": 1.39, "HSE06": 1.33, "dielectric-dependent r²SCAN hybrid": 1.4}, "agreement": "All find attraction. They span 0.07 eV, or 5% of their mean size.", "by_charge": {"+2": {"r²SCAN at the core": "4 Se at 2.52–2.63 Å, 0.0 μB", "r²SCAN in the perfect crystal": "4 Se at 2.56 Å, 0.0 μB", "binding_eV": {"r²SCAN": 0.67, "HSE06": 0.66}}, "+1": {"r²SCAN at the core": "3 Se + 1 Zn at 2.56–2.71 Å, 1.0 μB", "r²SCAN in the perfect crystal": "4 Se at 2.69–2.70 Å, 1.0 μB", "binding_eV": {"r²SCAN": 0.83}}, "0": {"r²SCAN at the core": "3 Se + 1 Zn at 2.59–2.89 Å, 0.0 μB", "r²SCAN in the perfect crystal": "4 Se at 2.81–2.83 Å, 0.0 μB", "binding_eV": {"r²SCAN": 1.57, "HSE06": 1.61}}, "−1": {"r²SCAN at the core": "3 Se + 1 Zn at 2.66–2.84 Å, 1.0 μB, but not stable while the clean core is neutral, so the core itself may hold these carriers", "r²SCAN in the perfect crystal": "not calculated"}, "−2": {"r²SCAN at the core": "4 Se + 2 Zn at 2.68–3.29 Å, 0.0 μB, but not stable while the clean core is neutral, so the core itself may hold these carriers", "r²SCAN in the perfect crystal": "leaves electrons in a band"}}, "charge_levels": {"about": "Transitions between the charges that count, in eV above the perfect crystal's valence edge, so with no shallow, hydrogen-like ones. HSE06 has only the charges that r²SCAN makes stable, or nearly so, in or near its gap, at the core or in the crystal. The core's are given only within the window in which the clean core stays neutral, as judged by the clean array's bands and by opening or forming a bond to trap two carriers, with like trials of one. Here it's narrowed by a deeper trap, which separate runs found by relaxing a guest's charged form without the guest.", "r²SCAN": {"crystal's_gap": 1.88, "in_the_perfect_crystal": {"+2/+1": 0.77, "+1/0": 1.12}, "window": [0.12, 1.77], "at_the_core": {"+2/0": 0.5}, "binding_eV_with_the_Fermi_level_at_the_window's_ends": [0.67, 1.57]}, "HSE06": {"crystal's_gap": 2.42, "in_the_perfect_crystal": {"+2/+1": 1.21, "+1/0": 1.49}, "window": [0.4, 2.31], "at_the_core": {"+2/0": 0.88}, "binding_eV_with_the_Fermi_level_at_the_window's_ends": [0.66, 1.61]}}, "by_place": {"about": "r²SCAN's binding at each unlike place that it relaxed, with the charge 0 there and in the perfect crystal.", "columns": ["x from the core's middle (Å)", "y", "the clean site's volume (% over the crystal's)", "nearest atoms", "binding (eV)"], "rows": [[-1.0, 0.4, 11.8, "3 Se + 1 Zn at 2.59–2.89 Å", 1.57], [1.2, 3.6, 1.8, "3 Se + 1 Zn at 2.59–2.88 Å", 1.51], [-1.0, 0.3, 11.8, "3 Se + 1 Zn at 2.52–2.73 Å", 1.45], [2.3, -0.1, 0.1, "5 Se at 2.72–3.09 Å", 1.3], [2.4, -0.1, 0.1, "5 Se at 2.65–3.15 Å", 1.23], [-4.2, 0.4, -1.2, "3 Se + 1 Zn at 2.69–3.33 Å", 0.82], [-2.0, 3.2, -1.8, "4 Se at 2.72–3.17 Å", 0.76], [3.9, -3.6, 0.0, "4 Se at 2.69–2.82 Å", 0.28], [9.6, -9.6, 0.2, "4 Se at 2.80–2.83 Å", 0.07, "between the dislocations"]]}, "structures_in_r²SCAN": {"about": "Of the main states. Atoms are given in Å from the guest, with z along the line, and at the core y normal to {111}. The crystal's nearest neighbours are 2.45 Å apart. A Löwdin charge depends on its basis, and suits only a comparison of the two places.", "clean_core": {"period_ang": 4.01, "in_8.01_ang_of_line": {"rings_of_3_4_5_or_7_atoms": {}, "atoms_without_their_four_usual_neighbours": {"Se bonded to 3 Zn": 2, "Zn bonded to 3 Se": 2}}, "shortest_and_longest_bonds_ang": {"Zn–Se": [2.31, 2.59]}, "least_and_greatest_bond_angle_deg": [86, 135]}, "at_the_core": {"ang_from_the_core's_middle": 1.0, "clean_site's_Voronoi_volume_percent_over_the_crystal's": 11.8, "clean_site's_neighbours": {"Se": 3}, "electron's_potential_energy_at_the_clean_site_over_the_far_atoms'_eV": -0.21, "nearest_atoms": "3 Se + 1 Zn at 2.59–2.89 Å", "ang_off_its_site": 0.91, "host_atoms_that_moved_over_0.3_bonds": 0, "Lowdin_charge_e": 0.19, "moment_added_to_the_cell_muB": 0.0, "atoms": ["Sn 0.00 0.00 0.00", "Se 1.59 -1.07 -1.75", "Se -2.37 -1.11 -0.67", "Se 0.01 2.41 -1.35", "Zn -0.14 0.08 2.88", "Se 1.78 -1.19 2.47", "Zn -1.14 3.22 0.72", "Se 0.05 2.47 2.74", "Zn -3.43 -0.20 1.34", "Zn 3.69 -0.38 -0.68", "Zn -2.06 -3.55 -0.13", "Se 3.55 2.09 0.04", "Zn 1.53 -3.50 -1.57", "Se -2.22 -0.99 3.40", "Se -3.40 2.26 0.98", "Zn 2.39 3.01 -1.87", "Zn -3.45 -0.12 -2.69"]}, "in_the_perfect_crystal": {"nearest_atoms": "4 Se at 2.69–2.70 Å", "ang_off_its_site": 0.01, "host_atoms_that_moved_over_0.3_bonds": 0, "Lowdin_charge_e": 0.49, "moment_added_to_the_cell_muB": 1.0, "guest's_Hirshfeld_moment_muB": 0.19, "charge_correction_eV": 0.08, "atoms": ["Sn 0.00 0.00 0.00", "Se 1.28 -0.91 -2.19", "Se 1.28 -0.91 2.19", "Se 0.01 2.70 0.00", "Se -2.54 -0.91 0.00", "Zn -0.02 0.01 4.10", "Zn -0.02 0.02 -4.10", "Zn -3.54 0.01 2.08", "Zn -1.20 3.34 2.08", "Zn -3.55 0.01 -2.08", "Zn -1.20 3.34 -2.08", "Zn 2.41 3.34 0.00", "Zn -2.34 -3.39 0.00", "Zn 3.59 0.02 -2.03", "Zn 3.59 0.01 2.03", "Zn 1.18 -3.39 -2.03", "Zn 1.18 -3.39 2.03"]}}, "run_times": ["r²SCAN relaxation of the host alone in the dipole's cell, with a search for lower electronic states, in our DFT code (576 atoms): 44 s on one H100.", "a search of a defect's sites and shapes, with the learned potential PET-MAD, 2 runs (576 atoms): 210 to 390 s each on 16 vCPUs (AMD EPYC, AMD EPYC 9755).", "r²SCAN relaxation of the defect in the dipole's cell, with a search for lower electronic states, in our DFT code, 28 runs (576 atoms): 45 to 143 s each on one H100.", "relaxations with a learned potential, and not DFT, 9 runs (576 atoms): 3 to 13 s each on one shared H100.", "r²SCAN relaxation of the host after the guest has left, in the dipole's cell, with a search for lower electronic states, in our DFT code, 6 runs (576 atoms): 47 to 59 s each on one H100.", "HSE06 single point of the defect in the dipole's cell, with a search for lower electronic states, in our DFT code, 4 runs (576 atoms): 98 to 103 s each on one H100.", "HSE06 single point of the host alone in the dipole's cell, with a search for lower electronic states, in our DFT code (576 atoms): 98 s on one H100.", "r²SCAN relaxation of carriers that the clean core traps, in the dipole's cell, with a search for lower electronic states, in our DFT code, 8 runs (576 atoms): 47 to 140 s each on one H100.", "dielectric-dependent r²SCAN hybrid single point of the defect in the dipole's cell, with a search for lower electronic states, in our DFT code (576 atoms): 137 s on one H100.", "dielectric-dependent r²SCAN hybrid single point of the host alone in the dipole's cell, with a search for lower electronic states, in our DFT code (576 atoms): 144 s on one H100.", "r²SCAN relaxation of the host alone in the perfect supercell, with a search for lower electronic states, in our DFT code (576 atoms): 46 s on one H100.", "r²SCAN relaxation of the defect in the perfect supercell, with a search for lower electronic states, in our DFT code, 8 runs (576 atoms): 48 to 129 s each on one H100.", "HSE06 single point of the defect in the perfect supercell, with a search for lower electronic states, in our DFT code, 3 runs (576 atoms): 94 to 103 s each on one H100.", "HSE06 single point of the host alone in the perfect supercell, with a search for lower electronic states, in our DFT code (576 atoms): 96 s on one H100.", "dielectric-dependent r²SCAN hybrid single point of the defect in the perfect supercell, with a search for lower electronic states, in our DFT code (576 atoms): 159 s on one H100.", "dielectric-dependent r²SCAN hybrid single point of the host alone in the perfect supercell, with a search for lower electronic states, in our DFT code (576 atoms): 143 s on one H100."]}